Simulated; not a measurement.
{"material": "amorphous Al₀.₉Si₀.₁N₁.₀₃ on GaN", "family": "amorphous insulators on GaN and silicon carbide", "design": {"channel": "GaN", "host": "Al", "guest": "Si", "share": 0.1, "nitrogen": 1}, "what": "one cell of amorphous Al₀.₉Si₀.₁N₁.₀₃", "formula": "Al59N67Si6", "method": "Quenched from the melt with the learned potential PET-MAD, which also gave the vibrations, and relaxed with its cell in r²SCAN (our DFT code). The gap with vibrations is from one snapshot, so its difference from the gap at rest is noisy. A gap is at Γ. It passes over one filled level for every 20 anions, and up to as many empty ones that are spread over fewer than ten atoms. Our DFT code is version 0.2.0, and VASP is version 6.6.1, in our patched build r10. PET-MAD gives forces in two ways, as the gradient of its energy and by a quicker direct prediction, which needn't agree with it. This cell was quenched with the gradient, and the glasses in the method's own check against measurements with the direct forces. The optical permittivity is from r²SCAN in VASP.", "check_against_measurements": {"summary": "Barriers for holes were compared with 18 photoemission values from three groups, mostly of simple oxides on GaN. A change of insulator within one group's values was 0.63 eV off, against 1.03 eV for predicting no change, but among the metal oxides alone it was hardly better than predicting no change. Barriers for electrons failed the same check (1.6 eV off, no better than no change), and oxynitrides, the interface's own dipole and the other properties are unchecked.", "properties": {"barrier for holes": {"bar": "missed, with an error in a change of 0.63 eV, where 0.5 was allowed and predicting no change gives 1.03", "least_change_taken_as_resolved": "0.65 eV"}}, "failed": {"barrier for electrons": "an error in a change of 1.63 eV, against a bar of 0.50 and 1.60 for predicting no change"}}, "known_limit": "Against 12 measured cases on GaN and SiC, ten of this method's conduction edges were within about 0.8 eV, as often high as low. MgO's was about 3 eV too low, and that of an oxide of Al and Ti 1.5 eV too high. So a change in the barrier for electrons between insulators was no better than predicting none.", "caveats": ["By our own rule, a cell is partly crystallised if its cations' strongest Bragg peak is over half a perfect crystal's. Glassy ones have 0.15 to 0.4 of it, and some lie between.", "The hybrid's gaps of these glasses can miss those of real films by about 2 eV either way. Silica's is 9.9 eV against a measured 8.9 (Afanas'ev and Stesmans, 2000), and MgO's barriers on GaN are 2.3 eV for holes and 0.1 for electrons, against a measured 1.2 and 2.8 (Supardan and colleagues, 2019)."], "quench_ps": 13.8, "partly_crystallised": false, "density_g_cm3": 3.098, "optical_permittivity_zz": 4.408, "gap_ev": {"r2scan": 3.24, "hse06": 3.999, "dielectric_dependent_pbe0": 4.548, "dielectric_dependent_pbe0_with_vibrations": 4.253}, "cations": {"Al": {"anions_around": 4.068, "median_bond_angstrom": 1.899}, "Si": {"anions_around": 4.0, "median_bond_angstrom": 1.734}}, "largest_force_left_ev_angstrom": 0.027, "structure_from_learned_potential": {"lattice_angstrom": [[11.321, 0.0, 0.0], [0.0, 11.321, 0.0], [0.0, 0.0, 11.321]], "sites_fractional": [["Al", 0.4482, 0.8844, 0.6366], ["N", 0.6385, 0.4769, 0.2805], ["Al", 0.7402, 0.9589, 0.2101], ["N", 0.7479, 0.2378, 0.2969], ["N", 0.1506, 0.4737, 0.9585], ["N", 0.3207, 0.8006, 0.1923], ["Al", 0.9241, 0.0368, 0.8094], ["N", 0.3947, 0.4126, 0.3876], ["N", 0.4857, 0.416, 0.6503], ["Al", 0.4561, 0.0511, 0.2997], ["Al", 0.1613, 0.7969, 0.2573], ["N", 0.7718, 0.9887, 0.8484], ["Al", 0.4148, 0.6657, 0.1711], ["Al", 0.2351, 0.4506, 0.385], ["Al", 0.9815, 0.9291, 0.3718], ["Al", 0.7751, 0.8701, 0.967], ["Al", 0.1248, 0.618, 0.7476], ["N", 0.3769, 0.628, 0.5717], ["N", 0.0967, 0.9558, 0.2496], ["Al", 0.2702, 0.752, 0.578], ["N", 0.6346, 0.449, 0.8851], ["Al", 0.1439, 0.3991, 0.6398], ["Al", 0.4692, 0.5174, 0.966], ["Al", 0.3996, 0.3158, 0.5276], ["Al", 0.9627, 0.5138, 0.4773], ["N", 0.6079, 0.0418, 0.2564], ["Si", 0.0005, 0.4953, 0.9493], ["Al", 0.1914, 0.9124, 0.8356], ["N", 0.6854, 0.0877, 0.5349], ["N", 0.7998, 0.66, 0.2241], ["N", 0.1867, 0.4198, 0.2237], ["Al", 0.508, 0.5145, 0.3533], ["N", 0.8405, 0.6348, 0.4737], ["N", 0.1618, 0.9546, 0.0102], ["Al", 0.1372, 0.2674, 0.1793], ["N", 0.9462, 0.9541, 0.5341], ["N", 0.7473, 0.3483, 0.5471], ["N", 0.2468, 0.5044, 0.7258], ["N", 0.0096, 0.769, 0.3607], ["Al", 0.371, 0.8216, 0.3559], ["Al", 0.0167, 0.7712, 0.8938], ["Al", 0.6805, 0.881, 0.756], ["Al", 0.4316, 0.0049, 0.8612], ["N", 0.1024, 0.7165, 0.6071], ["Si", 0.1048, 0.698, 0.45], ["Al", 0.4132, 0.2285, 0.0241], ["Al", 0.0801, 0.541, 0.2298], ["Al", 0.6686, 0.1264, 0.8817], ["N", 0.9823, 0.6145, 0.8434], ["N", 0.629, 0.2152, 0.7462], ["N", 0.483, 0.3004, 0.1535], ["N", 0.1058, 0.5561, 0.4011], ["N", 0.3347, 0.9811, 0.3772], ["N", 0.2254, 0.1956, 0.3012], ["Al", 0.0175, 0.9455, 0.1008], ["Al", 0.6414, 0.3336, 0.1957], ["Al", 0.533, 0.3431, 0.7979], ["N", 0.6569, 0.8997, 0.0776], ["Si", 0.3936, 0.5385, 0.6893], ["N", 0.1886, 0.7285, 0.8807], ["N", 0.7457, 0.4237, 0.0943], ["Al", 0.8969, 0.1673, 0.0358], ["N", 0.7387, 0.5715, 0.6948], ["Al", 0.7659, 0.543, 0.3537], ["N", 0.7335, 0.8189, 0.6127], ["Al", 0.6447, 0.4609, 0.5983], ["Al", 0.9325, 0.6819, 0.1224], ["Al", 0.3188, 0.0921, 0.4895], ["N", 0.9658, 0.1925, 0.4186], ["Al", 0.8892, 0.513, 0.742], ["Al", 0.68, 0.5711, 0.1474], ["N", 0.0064, 0.1356, 0.9177], ["N", 0.4708, 0.1865, 0.398], ["Al", 0.1979, 0.6322, 0.0204], ["N", 0.23, 0.771, 0.4195], ["N", 0.9104, 0.1638, 0.6932], ["N", 0.7595, 0.2242, 0.9703], ["N", 0.8099, 0.9061, 0.3501], ["N", 0.4588, 0.6118, 0.8145], ["N", 0.9733, 0.2611, 0.1548], ["N", 0.163, 0.1067, 0.5572], ["N", 0.3386, 0.5613, 0.0674], ["Al", 0.9909, 0.26, 0.8058], ["N", 0.9245, 0.816, 0.023], ["Al", 0.8505, 0.7482, 0.35], ["Al", 0.8962, 0.1615, 0.262], ["Al", 0.8883, 0.4011, 0.1765], ["Al", 0.2429, 0.1556, 0.6993], ["N", 0.4191, 0.8565, 0.948], ["N", 0.2152, 0.3443, 0.508], ["N", 0.4021, 0.3622, 0.9055], ["N", 0.5534, 0.6385, 0.0705], ["N", 0.1028, 0.6853, 0.1505], ["Al", 0.6382, 0.6085, 0.8227], ["Al", 0.0126, 0.8503, 0.6347], ["N", 0.6752, 0.7617, 0.8737], ["Al", 0.7568, 0.2124, 0.6371], ["N", 0.5189, 0.1083, 0.9574], ["N", 0.878, 0.0395, 0.1457], ["Al", 0.1714, 0.1168, 0.9553], ["N", 0.477, 0.831, 0.4927], ["N", 0.9006, 0.3987, 0.8729], ["N", 0.962, 0.5208, 0.0934], ["Al", 0.2392, 0.0394, 0.2554], ["Al", 0.3145, 0.9076, 0.0707], ["N", 0.8968, 0.4411, 0.3403], ["N", 0.1513, 0.2838, 0.7607], ["Al", 0.2447, 0.3877, 0.8495], ["N", 0.3113, 0.8405, 0.7096], ["N", 0.999, 0.4713, 0.6301], ["Al", 0.1334, 0.2225, 0.4358], ["N", 0.2724, 0.0607, 0.8306], ["Si", 0.7537, 0.3728, 0.9511], ["Si", 0.4869, 0.6835, 0.4839], ["Al", 0.9944, 0.1055, 0.5626], ["Al", 0.2616, 0.4167, 0.0762], ["Al", 0.7732, 0.9446, 0.5098], ["Al", 0.5502, 0.1122, 0.6448], ["N", 0.3796, 0.041, 0.1486], ["Al", 0.3927, 0.2814, 0.2872], ["Si", 0.7357, 0.6725, 0.5771], ["Al", 0.567, 0.7858, 0.9985], ["N", 0.3923, 0.1666, 0.6193], ["N", 0.6129, 0.6001, 0.504], ["Al", 0.5451, 0.0261, 0.0988], ["Al", 0.6375, 0.1483, 0.3833], ["N", 0.2371, 0.2454, 0.0436], ["N", 0.0253, 0.9003, 0.7858], ["N", 0.4525, 0.6632, 0.3331], ["Al", 0.3559, 0.745, 0.8404], ["N", 0.5375, 0.9712, 0.7328], ["Al", 0.8355, 0.3092, 0.4184]]}, "structure_after_r2scan": {"lattice_angstrom": [[10.898, 0.362, -0.068], [0.362, 11.809, -0.212], [-0.068, -0.212, 11.254]], "sites_fractional": [["Al", 0.4402, 0.8828, 0.6306], ["N", 0.6274, 0.4849, 0.2739], ["Al", 0.7459, 0.9656, 0.2085], ["N", 0.736, 0.2468, 0.3027], ["N", 0.1626, 0.4724, 0.9654], ["N", 0.3277, 0.8028, 0.1929], ["Al", 0.9255, 0.0372, 0.8127], ["N", 0.393, 0.4026, 0.3912], ["N", 0.489, 0.4188, 0.6484], ["Al", 0.4589, 0.0428, 0.3047], ["Al", 0.1643, 0.7907, 0.2517], ["N", 0.7706, 0.9915, 0.8551], ["Al", 0.4234, 0.6702, 0.1668], ["Al", 0.2283, 0.4426, 0.3876], ["Al", 0.9813, 0.9191, 0.3689], ["Al", 0.7795, 0.8732, 0.9674], ["Al", 0.1023, 0.6021, 0.7201], ["N", 0.3731, 0.6246, 0.5719], ["N", 0.0981, 0.9468, 0.2525], ["Al", 0.2577, 0.7487, 0.5818], ["N", 0.6381, 0.4553, 0.8804], ["Al", 0.1418, 0.3927, 0.6398], ["Al", 0.4788, 0.5206, 0.9595], ["Al", 0.4011, 0.3142, 0.5286], ["Al", 0.9649, 0.5195, 0.4723], ["N", 0.6113, 0.0537, 0.2537], ["Si", 0.0069, 0.497, 0.9559], ["Al", 0.1866, 0.9156, 0.83], ["N", 0.6831, 0.0903, 0.5342], ["N", 0.7917, 0.658, 0.2271], ["N", 0.1971, 0.4098, 0.2219], ["Al", 0.475, 0.5014, 0.3185], ["N", 0.8493, 0.6451, 0.4724], ["N", 0.1623, 0.9593, 0.0075], ["Al", 0.1417, 0.2673, 0.1718], ["N", 0.9521, 0.9554, 0.5304], ["N", 0.7486, 0.3452, 0.5649], ["N", 0.2441, 0.4983, 0.722], ["N", 0.0051, 0.7645, 0.3396], ["Al", 0.3704, 0.8207, 0.3634], ["Al", 0.0256, 0.7658, 0.8975], ["Al", 0.6858, 0.8851, 0.7576], ["Al", 0.4311, 0.0016, 0.8603], ["N", 0.0871, 0.7155, 0.5998], ["Si", 0.0985, 0.6986, 0.44], ["Al", 0.4185, 0.2336, 0.0129], ["Al", 0.0988, 0.5409, 0.2168], ["Al", 0.6686, 0.13, 0.8872], ["N", 0.983, 0.6106, 0.8508], ["N", 0.6274, 0.2104, 0.7511], ["N", 0.47, 0.3089, 0.1536], ["N", 0.1057, 0.559, 0.3909], ["N", 0.3433, 0.9786, 0.3897], ["N", 0.217, 0.1883, 0.297], ["Al", 0.0194, 0.9475, 0.1014], ["Al", 0.6389, 0.3414, 0.1955], ["Al", 0.5388, 0.3464, 0.7926], ["N", 0.659, 0.9018, 0.08], ["Si", 0.3901, 0.538, 0.6874], ["N", 0.1958, 0.7255, 0.8878], ["N", 0.7466, 0.4243, 0.096], ["Al", 0.8977, 0.1719, 0.0395], ["N", 0.7402, 0.5791, 0.6978], ["Al", 0.7466, 0.5544, 0.3642], ["N", 0.7705, 0.8216, 0.6212], ["Al", 0.6469, 0.4679, 0.6005], ["Al", 0.9365, 0.6857, 0.1326], ["Al", 0.3264, 0.1028, 0.4892], ["N", 0.9569, 0.193, 0.4223], ["Al", 0.8879, 0.511, 0.7504], ["Al", 0.6807, 0.571, 0.1461], ["N", 0.0083, 0.1375, 0.9189], ["N", 0.4583, 0.1822, 0.3999], ["Al", 0.2113, 0.6236, 0.0135], ["N", 0.2232, 0.7738, 0.4213], ["N", 0.9128, 0.1574, 0.6968], ["N", 0.7578, 0.233, 0.9683], ["N", 0.8045, 0.9042, 0.3483], ["N", 0.4565, 0.6119, 0.8138], ["N", 0.9707, 0.2646, 0.159], ["N", 0.1658, 0.1144, 0.5538], ["N", 0.3557, 0.5529, 0.0767], ["Al", 0.9918, 0.2548, 0.8105], ["N", 0.9307, 0.8159, 0.0319], ["Al", 0.841, 0.7492, 0.3482], ["Al", 0.8929, 0.1704, 0.2645], ["Al", 0.8922, 0.4087, 0.1854], ["Al", 0.2422, 0.1575, 0.7002], ["N", 0.4213, 0.861, 0.9434], ["N", 0.2051, 0.3407, 0.5019], ["N", 0.4085, 0.3632, 0.9045], ["N", 0.5618, 0.6484, 0.0583], ["N", 0.1166, 0.6762, 0.1452], ["Al", 0.6381, 0.6175, 0.8271], ["Al", 0.9718, 0.8407, 0.6369], ["N", 0.6794, 0.7688, 0.8687], ["Al", 0.7556, 0.2098, 0.6403], ["N", 0.5166, 0.1047, 0.9594], ["N", 0.8788, 0.0497, 0.1468], ["Al", 0.1767, 0.1133, 0.9581], ["N", 0.4848, 0.8113, 0.4956], ["N", 0.9064, 0.4003, 0.8762], ["N", 0.9647, 0.5219, 0.1024], ["Al", 0.2358, 0.0326, 0.2637], ["Al", 0.3159, 0.905, 0.0718], ["N", 0.8811, 0.4407, 0.3535], ["N", 0.1499, 0.2884, 0.7609], ["Al", 0.2473, 0.3896, 0.8469], ["N", 0.3063, 0.8384, 0.7089], ["N", 0.0024, 0.4881, 0.6312], ["Al", 0.1246, 0.2217, 0.4341], ["N", 0.2674, 0.0567, 0.8234], ["Si", 0.7577, 0.3755, 0.9517], ["Si", 0.4849, 0.6687, 0.48], ["Al", 0.9968, 0.1009, 0.5595], ["Al", 0.2878, 0.41, 0.0805], ["Al", 0.7765, 0.9511, 0.507], ["Al", 0.5499, 0.1101, 0.6493], ["N", 0.378, 0.0277, 0.1579], ["Al", 0.3796, 0.2728, 0.2855], ["Si", 0.7462, 0.6764, 0.5824], ["Al", 0.5726, 0.792, 0.9991], ["N", 0.3931, 0.1774, 0.6242], ["N", 0.628, 0.6009, 0.5022], ["Al", 0.54, 0.0261, 0.1002], ["Al", 0.6337, 0.1543, 0.3825], ["N", 0.2434, 0.2402, 0.0372], ["N", 0.0175, 0.8927, 0.788], ["N", 0.4411, 0.6521, 0.3315], ["Al", 0.355, 0.7475, 0.8394], ["N", 0.5344, 0.9698, 0.7238], ["Al", 0.8273, 0.3156, 0.4259]]}, "run_times": ["r²SCAN and HSE06 on the channel's crystal in our DFT code (4 atoms): 11 s on 16 vCPUs (Intel Xeon).", "melt and quench of the insulator on the channel with PET-MAD, 10 runs (349 atoms): 967 to 4,512 s each on 16 vCPUs (AMD EPYC, Intel Xeon).", "r²SCAN relaxation of the stack in our DFT code, 10 runs (439 atoms): 383 to 1,269 s each on 16 vCPUs (AMD EPYC, Intel Xeon).", "melt, quench and vibrations of the glass with PET-MAD, on its energy's gradient, 6 runs (132 atoms): 6,051 to 6,151 s each on 4 vCPUs (AMD EPYC).", "r²SCAN relaxation of the glass in our DFT code, 6 runs (132 atoms): 72 to 266 s each on 16 vCPUs (AMD EPYC, Intel Xeon).", "levels of the glass in our DFT code, once with HSE06 and twice with dielectric-dependent PBE0, 6 runs (132 atoms): 98 to 280 s each on 16 vCPUs (AMD EPYC, Intel Xeon)."]}